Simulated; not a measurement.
{"formula": "Ca2HgF6", "space_group": "Immm", "property": "Bader charges", "method": {"name": "r²SCAN, with Bader's analysis of the density", "program": "our DFT code", "known_error": "In our tests on over 100 crystals, our DFT code's and VASP's mean charges of an element differed by 0.01 e in the median, and by about 0.3 e at most, in perchlorates, where our DFT code's match a calculation with all the electrons."}, "notes": ["A Bader charge is not an oxidation state: in a salt it's usually smaller, and in an alloy it also counts how the atoms share the space.", "Our own script averages the atoms' charges, and gives any maximum of the density on a bond between two like atoms of a non-metal or metalloid to those atoms.", "The values leave out spin–orbit coupling.", "The remaining notes are on the crystal's structure and ground state.", "The gap of a halide in r²SCAN is typically 25 to 35% too narrow, by our tests.", "With spin–orbit coupling a gap in r²SCAN is usually too narrow, so it needn't be nearer the real one than the gap without."], "values": {"mean_charges_e": {"Ca": 1.7, "Hg": 1.37, "F": -0.79}, "mean_basin_volumes_Å3": {"Ca": 11.4, "Hg": 17.1, "F": 13.9}}, "structure": {"cell": {"a": 3.866, "b": 5.486, "c": 11.645}, "sites": [["Ca", "4i", 0, 0, 0.3325], ["Hg", "2a", 0, 0, 0], ["F", "4h", 0, 0.243, 0.5], ["F", "8l", 0, 0.2531, 0.1691]], "relaxed_in": "r²SCAN", "starting_structure": "a calculated one from the Alexandria database"}, "ground_state": {"method": "r²SCAN", "program": "our DFT code", "energy_above_hull_meV_per_atom": 1, "magnetic_order": "none"}, "run_times": {"this_property": ["Our DFT code, r²SCAN single point with Bader charges (9 atoms, 320 k-points): 17 s on 4 vCPUs (Intel Xeon)."]}}